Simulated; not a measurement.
{"formula": "Rb2InHCl6", "space_group": "Cm", "property": "spin–orbit splittings at the band edges", "method": {"name": "r²SCAN with spin–orbit coupling", "program": "dft", "known_error": "In our tests on 11 semiconductors with no atom heavier than tellurium, r²SCAN's split-off energies were typically 5% under the measured ones (in Carrier and Wei, arXiv:cond-mat/0403409), while its gaps are usually too narrow, and its spin splittings have had only one test against measurement (Sakano et al., arXiv:1205.3005)."}, "notes": ["The bands, and so the gap, were made self-consistent with spin–orbit coupling, with no atom moved.", "The remaining notes are on the crystal's structure and ground state.", "The gap of a halide in r²SCAN+rVV10 is typically 25 to 35% too narrow, by our tests."], "caution": "The crystal's structure or ground state is in some doubt; see the notes after the results.", "values": {"r²SCAN_gap_without_the_coupling_eV": 4.03, "r²SCAN_gap_with_the_coupling_eV": 4.03, "valence_top_at": "Γ", "conduction_bottom_at": "Γ", "valence_spin_splitting_meV": 0, "valence_spin_splitting_coefficient_α_eV_Å": "under 0.05", "conduction_spin_splitting_meV": 0, "conduction_spin_splitting_coefficient_α_eV_Å": "under 0.05"}, "structure": {"cell": {"a": 9.279, "b": 10.93, "c": 6.776, "beta": 128.97}, "sites": [["Rb", "4b", 0, 0.2417, 0], ["In", "2a", 0.4503, 0, 0.4783], ["H", "2a", -0.0713, 0, 0.4899], ["Cl", "2a", 0.1606, 0, 0.4092], ["Cl", "2a", 0.3272, 0, 0.0358], ["Cl", "2a", 0.6955, 0, 0.9426], ["Cl", "2a", 0.8469, 0, 0.59], ["Cl", "4b", 0.4947, 0.2255, 0.4915]], "relaxed_in": "r²SCAN+rVV10", "starting_structure": "a calculated one from the Alexandria database"}, "ground_state": {"method": "r²SCAN+rVV10", "program": "dft", "energy_above_hull_meV_per_atom": 25, "magnetic_order": "none"}, "notes_on_the_results": {"notes": ["Without the coupling, neither edge is a threefold level that lies clear of the other bands, so no split-off energy is given.", "Spins at the valence edge: the band's two branches lie within 1 meV of each other. Near Γ they have no splitting that is linear in k, or one with a coefficient under 0.05 eV Å. The fit gives about 0.030, which is too small to be resolved here.", "Spins at the conduction edge: the band's two branches lie within 1 meV of each other. Near Γ they have no splitting that is linear in k, or one with a coefficient under 0.05 eV Å. The fit gives about 0.013, which is too small to be resolved here.", "The remaining notes are on the crystal's structure and ground state.", "The crystal's relaxation moved far from the starting structure."]}, "run_times": {"this_property": ["r²SCAN single point, 2 runs (10 atoms): 20 s (150 k-points) and 27 s (45 k-points) on 4 vCPUs (Intel Xeon).", "r²SCAN single point with band energies, 2 runs (10 atoms, 45 k-points): 30 s (bands at 30 k-points) and 31 s (bands at 64 k-points) on 4 vCPUs (Intel Xeon).", "r²SCAN+SOC single point with band energies (10 atoms, 45 k-points, with a search for the band edges over many further k-points): 25 s on 16 vCPUs (Intel Xeon).", "Together these used 14 vCPU-minutes."]}}